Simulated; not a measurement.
{"formula": "Sc5MgIr6", "space_group": "Immm", "property": "optical response and colour of a metal", "method": {"name": "r²SCAN", "program": "dft", "known_error": "In our tests on 21 metals, its reflectance near 633 nm missed the measured one by 4 percentage points in the median, but by 19 to 28 in copper, TiN and AuAl₂, and in an earlier test by 38 in VN."}, "notes": ["The spectrum is that of independent particles, without local fields or spin–orbit coupling. The free electrons' damping isn't calculated, but taken as 0.1 eV. The transitions between bands are smeared by 0.1 eV, and their lifetimes, which would smooth peaks and dips, are left out.", "A reflectance is a flat surface's at normal incidence, and the colour is that of its mirror reflection in daylight. They and ε are means over polarisations. The film is free-standing and has that mean ε, and the sunlight is AM1.5G. The sphere is far smaller than the wavelength, and a value for a range is a mean over photon energy. The dip is the lowest clear local minimum from 390 to 750 nm, and its place is only rough.", "The lowest plasmon is taken as the first energy at which ε₁ rises through zero with an ε₂ under 2, or under 5 if that zero is sharp. The strongest peak of energy loss can lie far higher. Over 8 eV ε₁ often grazes zero, so the plasmon can be many eV wide, and another zero could have counted. Its energy hasn't been tested against measurement."], "values": {"unscreened_plasma_energy_of_free_electrons_eV": 5.12, "least_unscreened_plasma_energy_over_polarisations_eV": 4.96, "polarisation_of_plasmon_and_onset": "none, as they are those of the mean ε", "lowest_plasmon_eV": 12.81, "interband_onset_eV": null, "reflectance_percent": {"450 nm": 34, "550 nm": 57, "633 nm": 65, "650 nm": 66}, "permittivity_at_633_nm": {"ε1": -9.6, "ε2": 14}, "dip_in_reflectance": {"wavelength_nm": 410, "reflectance_percent": 30}, "interband_ε2": {"0.5 eV": 50, "0.75 eV": 59, "1 eV": 55, "1.25 eV": 39, "1.5 eV": 25, "2 eV": 13, "3 eV": 7.0, "5 eV": 18}, "plasmonic_quality_−ε1/ε2_at_633_nm": 0.71, "colour_CIELAB": {"L*": 80, "a*": 0, "b*": 23, "C*": 23}, "sunlight_absorbed_by_an_opaque_piece_percent": 37, "daylight_through_a_10_nm_film_percent": 37, "width_of_hyperbolic_range_eV": 0.0, "absorption_of_a_small_sphere_in_water_um2_per_um3": {"400 to 700 nm": 23, "700 to 1350 nm": 3.9}, "mean_interband_ε2_from_800_to_2500_nm": 46}, "structure": {"cell": {"a": 4.51, "b": 6.39, "c": 13.521}, "sites": [["Sc", "2a", 0, 0, 0], ["Sc", "4i", 0, 0, 0.3374], ["Sc", "4j", 0.5, 0, 0.1672], ["Mg", "2d", 0.5, 0, 0.5], ["Ir", "4h", 0, 0.2524, 0.5], ["Ir", "8l", 0, 0.2491, 0.1673]], "relaxed_in": "r²SCAN", "starting_structure": "a calculated one from the Alexandria database"}, "ground_state": {"method": "r²SCAN", "program": "dft", "energy_above_hull_meV_per_atom": 0, "magnetic_order": "none"}, "notes_on_the_results": {"notes": ["The free electrons' plasma energy is 5.12 eV (5.0 along a, 5.4 along b and 5.0 along c). The mean ε₁ first rises through zero at 2.66 eV, but with an ε₂ of 7.4 that is too damped to count as a plasmon. The lowest zero that is sharp, or has little loss, is the plasmon at 12.81 eV.", "Up to 8 eV, the mean ε₂ of the transitions between bands has local peaks of 62 at 0.8 eV and 18 at 5.0 eV. It is already over 1 at 0.3 eV, the lowest energy that is looked at, so no onset is given. A clear window, in which it stays under 1 just above the plasmon, is looked for only where the plasmon lies under 5 eV.", "Between 0.5 and 5 eV, a small sphere of it in water absorbs with its most prominent peak at 2.48 eV, where its cross-section for each volume is 33 μm² per μm³ and ε is −2.2 + 7.3i for the polarisation that absorbs most. The sphere's plasmon needs ε₁ near −3.5 and a small ε₂.", "From 2.60 eV to 2.71 eV, ε₁ is negative for one polarisation and positive for another, and that is the widest of several such stretches. But to count as hyperbolic it has to be larger in size than ε₂ in both, and no such range is 0.05 eV wide. Within that stretch it comes nearest at 2.66 eV, where ε is 0.60 + 7.5i along a, −0.63 + 7.5i along b and 0.04 + 7.2i along c."]}, "run_times": {"this_property": ["r²SCAN single point with independent-particle optics (12 atoms, 320 k-points, 160-point k-mesh for the optics, 198 bands, k·p interpolation between the k-points): 3.1 min on 4 vCPUs (AMD EPYC)."]}}